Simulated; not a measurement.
{"title": "Selective deposition: binding and first reactions of WCl₅ [tungsten pentachloride] on methylated amorphous SiO₂ (a model of SiOCH), with 2.8 Si–CH₃ and 1.4 OH per nm²", "notation": "A star marks what is bound to the surface.", "series": [{"series": "Selective deposition: WCl₅ [tungsten pentachloride] on each surface", "what_changes": "the surface"}, {"series": "Selective deposition: each precursor on methylated amorphous SiO₂ (a model of SiOCH), with 2.8 Si–CH₃ and 1.4 OH per nm²", "what_changes": "the precursor"}], "method": {"slab": "The slab was cut from a glass that the learned potential PET-MAD-S 1.6 quenched from the melt, and that r²SCAN+rVV10 relaxed to zero stress. Its lower part is held, and the cut bonds there are capped with H or OH. That potential chose which silanols to condense, and CH₃ then took the place of four of the six OH that were left. One OH lies in the open, and the other is sheltered, on a Si that also bears a CH₃. r²SCAN+rVV10 relaxed that, and found none of a learned potential's annealed forms lower. For this record DFT relaxed all but the 34 held atoms of the slab's 109 (Si₂₉C₄H₂₀O₅₆), in a periodic cell of 12.05 by 12.04 Å at 91° (1.45 nm²) that is 30 Å high.", "dft": "Plane-wave PAW DFT, with a cutoff of 540 eV (around which the plane waves fade out), the Γ point alone, Gaussian smearing of 0.01 eV and a dipole correction. Each gas is one molecule in a box, at the same cutoff. Structures were converged on r²SCAN+rVV10's own forces, to 0.03 eV/Å unless a doubt says otherwise, by our optimiser, in which a learned potential only chooses the next point. Each energy is then a single point with a search for lower electronic states, magnetic ones included. The values in HSE06-D3(BJ), optB88-vdW and rev-vdW-DF2 are such single points on r²SCAN+rVV10's structures, and not those methods' own minima or saddles. ωB97M-V was run only where r²SCAN+rVV10 gives the slab a gap of over 1.2 eV in all the states concerned.", "search_for_poses": "Poses of the whole molecule were proposed by the learned potential PET-MAD-S 1.6.0 and another learned potential, from 208 starts and by brief heating. DFT relaxed 6 of the lowest. The bound state is the lowest that stayed whole, of those and of the reactions' own starts, and a lower one may exist.", "search_for_reactions": "The sorts of reaction were chosen by rule, from the molecule's groups and the face's sites. Each was searched with the potential PET-MAD (PET-MAD-S 1.6, learned from r²SCAN without spin), with D3(BJ) added, from many docked starts at a few sites of each kind and from the lowest poses, by climbing from half-made bonds and by driving them. A second search with a learned potential proposed further paths. DFT followed the likeliest paths of the likeliest sorts, going by their tops and by how firmly their products are held. A product is its own path's, and a lower one may lie at another site. A saddle has a negative curvature in DFT, and was followed down on both sides. No barrier was searched for between the gas, the bound state and a path's own start. A lower path, or another reaction altogether, may exist.", "warnings": "The optimiser's points go through the program's interface for dynamics, which can warn of a trajectory's energy whenever the search jumps to an unrelated structure. A real change of electronic state at a given structure shows against its single point, and is then listed as a doubt.", "states": "All of these are r²SCAN+rVV10's, unless a key names another method. An atom's number is its place in the cell, and a bonded neighbour is any atom within about 1.3 times the sum of the covalent radii, which at a saddle can be a mere contact. Energies count from the surface before the step, with any arriving gas far away. An imaginary wavenumber is from DFT's curvature along a direction that the optimiser's model gave, so its size is a lower limit. Atoms' moments are Hirshfeld's. A slab's gap and edges are those of the whole thin slab at its k-points, surface states and underside included, so they aren't the material's own. Where a molecule has no bound empty level, its LUMO is a state of its box. The dipole is the whole cell's, and is positive where its positive end is on top. Lists of vibrations hold the other atoms still, and so can give a smaller imaginary one. Positions are those of the molecule and the atoms that hold it, with the vacuum along +z."}, "known_errors": ["This method's transition states missed our check against measurements: r²SCAN+rVV10 put 18 of 19, mostly of small molecules on silicon and metals, lower against the gas than experiments do, and was off by 0.38 eV on average (76% of their mean size, or 3.7 decades in a rate at 250 °C), and rev-vdW-DF2 by 0.30 eV (59%). A second check judged r²SCAN+rVV10's mean errors by pass marks that we fixed beforehand. Its measurements are mostly of small molecules, and its desorptions mostly of weakly bound ones, near 200 K. The 55 free-energy barriers to desorption from metals were 22% off, mostly too high, which passes, but is no better than guessing one value for all (rev-vdW-DF2 was 30% off, mostly too low, and misses). Without Au and Ag r²SCAN+rVV10's error is 32%, which would miss. The 31 on bare oxides and graphite were 18% off, which passes (rev-vdW-DF2 was 29% off, and misses). The 20 prefactors of desorption were 1.5 decades off, mostly too high, which only just passes, but is no better than guessing one value for all. The 16 free-energy barriers to a first reaction on metals were 26% off, mostly too low, which misses (rev-vdW-DF2 was 26% off, mostly too low, and misses). The 14 free-energy barriers to a layer's decomposition on metals were 51% off, mostly too high, which misses, and is no better than guessing one value for all (rev-vdW-DF2 was 50% off, and misses). The worst was four times too high, in a perfect layer that left its fragments no free site, and 3 more layers gave no value. The 10 chances that a precursor reacts at a collision were 4.2 decades off, too high in 8, which misses, and is no better than guessing one value for all (rev-vdW-DF2 was 4.0 decades off, too high in 8, and misses). About half of those references are our estimates from the dose that saturates a face, whereas the calculation is for its best site. The 12 chances that H₂ or CH₄ reacts at a collision with a metal were 1.6 decades off, too high in 12, which passes (rev-vdW-DF2 was 1.0 decades off, too high in 10, and passes). The 43 full layers' densities were 27% off, which misses. On metals the outcome was right for 42 of 43 molecules that react on heating, and 18 of 27 that leave whole, which misses. Another 5 of its slowest cases hadn't ended. No rate was checked for a precursor of Mo, Ru or Hf, on a native oxide, or for any precursor on a layer.", "In r²SCAN+rVV10, 39 bound states moved by 0.02 eV on average (1% of the binding), and by 0.2 eV at most. The tops of 34 fastest reactions moved by 0.11 eV (11% of the barrier): four were lower by 0.1 to 0.5 eV, and three were higher, the worst by 0.8 and 1.2 eV. Once a slower reaction's top fell by 0.5 eV, which made it the fastest. Both searches share their potentials and their rules for sites, so they can miss the same path.", "Outside the rates, energies are electronic ones, extrapolated to no smearing, with no zero-point, thermal or entropy terms and no spin–orbit coupling. They hold for this slab and coverage, and the slab's size wasn't varied for this case.", "The face is one ideal slab, without steps, defects or impurities other than any that its description names, and it carries one such molecule in each cell.", "These are calculated steps on ideal slabs, and no forecast of whether or where a film grows, even where the methods agree. A rule that we built on such steps called 22 of 50 published cases of selective deposition rightly (44%), where always saying “no selectivity” gets 25.", "The SiOCH slab may not be in its lowest form. "], "doubts": ["This is one patch of 1.5 nm² of one glass, whose sites differ from each other and from other patches'. It has strained small rings, and hollows about 5 Å deep. Its methyls are all on top, where a real low-k film also has them inside, and often pores."], "binding": {"value": {"quantity": "adsorption energy, which is negative where it binds. With its sign turned it's the barrier to desorption, if none lies in the way of adsorption", "eV": {"r²SCAN+rVV10": -0.92, "HSE06-D3(BJ)": -1.03, "optB88-vdW": -0.96, "rev-vdW-DF2": -0.75}, "agreement": "The slab's 4 methods with dispersion agree on the sign, and span 0.28 eV, or 30% of r²SCAN+rVV10's value."}, "relaxed_poses_above_the_lowest_in_r²SCAN+rVV10_eV": "0.00, 0.00, 0.02, 0.23, 0.23, 0.48. These are the relaxations' own energies, before any search for a lower magnetic state.", "held_by": "1 bond between its W and the face's O and 1 hydrogen bond between its Cl and the face's H", "shortest_distances_Å": {"its W to the face's O": 2.22, "its Cl to the face's H": 2.54}, "states": {"the surface alone": {"bonded_neighbours_Å": {"O106": "H107 0.96, Si71 1.62", "H107": "O106 0.96"}, "bader_charges_e": {"O106": -1.43, "H107": 0.61}, "gap_eV": {"r²SCAN+rVV10": 6.29, "HSE06-D3(BJ)": 7.33}, "band_edges_from_the_vacuum_eV": {"r²SCAN+rVV10": {"highest_filled": -7.73, "lowest_empty": -1.43}, "HSE06-D3(BJ)": {"highest_filled": -8.57, "lowest_empty": -1.24}}, "dipole_e_Å": -0.13}, "the free molecule": {"bonded_neighbours_Å": {"W110": "Cl115 2.23, Cl114 2.23, Cl112 2.24, Cl111 2.31, Cl113 2.31"}, "bader_charges_e": {"W110": 2.25}, "moments_muB": {"molecule": 1.0, "W110": 0.74}, "homo_lumo_gap_eV": {"r²SCAN+rVV10": 0.53, "HSE06-D3(BJ)": 1.55}}, "the bound molecule": {"bonded_neighbours_Å": {"O106": "H107 0.97, Si71 1.67, W110 2.22", "H107": "O106 0.97", "W110": "O106 2.22, Cl115 2.24, Cl112 2.28, Cl114 2.29, Cl111 2.32, Cl113 2.34"}, "bader_charges_e": {"O106": -1.42, "H107": 0.64, "W110": 2.37, "sum over the atoms from the gas": -0.07}, "moments_muB": {"cell": 1.0, "W110": 0.74}, "gap_eV": {"r²SCAN+rVV10": 0.59, "HSE06-D3(BJ)": 1.62}, "dipole_e_Å": -0.72}}, "vibrations": {"method": "r²SCAN+rVV10, harmonic, with imaginary wavenumbers written as negative", "moving_atoms": "HCl5OW", "zero_point_energy_less_the_reactants_eV": 0.03, "wavenumbers_per_cm": [3680, 1053, 685, 404, 396, 377, 368, 339, 315, 313, 273, 191, 160, 156, 152, 123, 102, 75, 69, 53, 33, 27, 24, 12]}, "positions_Å": "Si71 10.28 0.73 14.45; O106 11.29 1.02 15.76; H107 12.05 1.59 15.58; W110 11.44 0.52 17.92; Cl111 9.42 -0.61 17.75; Cl112 12.54 -1.30 17.13; Cl113 13.39 1.80 17.72; Cl114 10.27 2.47 18.18; Cl115 11.72 0.06 20.10"}, "reactions": [{"sort": "exchange of its Cl with the face's O–H", "equation": "O–H* + WCl₅ → O–WCl₄* + HCl", "reacting_bonds": {"where_the_path's_search_began": "at an OH bonded to one Si, with that group's own hydrogen, from a start that also touches an OH bonded to one Si", "bonds_to_form": ["H107–Cl111", "W110–O106"], "bonds_to_break": ["O106–H107"], "pairs_that_the_search_drew_together": ["W110–O108"], "bonds_free_to_break_or_stay": ["W110–Cl111"]}, "outcome": "One saddle was found on the path.", "clusters": "A value “on a cluster” is the slab's in HSE06-D3(BJ), plus the named method's less HSE06-D3(BJ)'s on H8Cl5O2Si2W, which is cut from each structure around the reacting atoms, with H on its 6 cut bonds. A gas is its own cluster. Those runs are the DFT code's, all-electron and scalar-relativistic, with the functionals in x2c-TZVPPall with added diffuse functions, and with no counterpoise correction. Whatever the cluster leaves out, such as most of a molecule's binding by dispersion, stays the hybrid's. As a test of the cut, the change from r²SCAN+rVV10 to HSE06-D3(BJ) in the barrier differs by 0.03 eV between cluster and slab, or 4% of that value.", "values": [{"quantity": "barrier, from the bound molecule to the highest saddle", "eV": {"r²SCAN+rVV10": 0.64, "HSE06-D3(BJ)": 0.65, "optB88-vdW": 0.6, "rev-vdW-DF2": 0.59}, "agreement": "The slab's 4 methods with dispersion span 0.06 eV, or 9% of r²SCAN+rVV10's value."}, {"quantity": "energy of the highest saddle, from the reactants apart", "eV": {"r²SCAN+rVV10": -0.28, "HSE06-D3(BJ)": -0.38, "optB88-vdW": -0.36, "rev-vdW-DF2": -0.17, "ωB97M-V on a cluster": -0.35}, "agreement": "The slab's 4 methods with dispersion agree on the sign, and span 0.21 eV, or 75% of r²SCAN+rVV10's value."}, {"quantity": "reaction energy with all the products on the surface, from the reactants apart", "eV": {"r²SCAN+rVV10": -0.63, "HSE06-D3(BJ)": -0.78, "optB88-vdW": -0.73, "rev-vdW-DF2": -0.5, "ωB97M-V on a cluster": -0.88}, "agreement": "The slab's 4 methods with dispersion agree on the sign, and span 0.28 eV, or 44% of r²SCAN+rVV10's value."}, {"quantity": "reaction energy with the by-product in the gas, from the reactants apart", "eV": {"r²SCAN+rVV10": -0.43, "HSE06-D3(BJ)": -0.62, "optB88-vdW": -0.51, "rev-vdW-DF2": -0.36, "ωB97M-V on a cluster": -0.7}, "agreement": "The slab's 4 methods with dispersion agree on the sign, and span 0.26 eV, or 60% of r²SCAN+rVV10's value."}, {"quantity": "desorption energy of the by-product, which includes the surface's relaxation afterwards, with no barrier searched for", "eV": {"r²SCAN+rVV10": 0.2, "HSE06-D3(BJ)": 0.16, "optB88-vdW": 0.23, "rev-vdW-DF2": 0.14, "ωB97M-V on a cluster": 0.18}, "agreement": "The slab's 4 methods with dispersion agree on the sign, and span 0.09 eV, or 45% of r²SCAN+rVV10's value."}], "states": [{"state": "the path's start", "is": "a minimum", "energy_eV": -0.92, "lengths_Å": {"H107–Cl111": 2.52, "W110–O106": 2.22, "O106–H107": 0.97, "W110–O108": 5.48, "W110–Cl111": 2.34}, "bonded_neighbours_Å": {"O106": "H107 0.97, Si71 1.67, W110 2.22", "H107": "O106 0.97", "O108": "H109 0.97, Si72 1.64", "W110": "O106 2.22, Cl114 2.24, Cl112 2.28, Cl115 2.29, Cl113 2.32, Cl111 2.34", "Cl111": "W110 2.34"}, "bader_charges_e": {"O106": -1.42, "H107": 0.64, "O108": -1.46, "W110": 2.37, "Cl111": -0.54, "sum over the atoms from the gas": -0.07}, "moments_muB": {"cell": 1.0, "W110": 0.74}, "gap_eV": {"r²SCAN+rVV10": 0.58, "HSE06-D3(BJ)": 1.62}, "dipole_e_Å": -0.73}, {"state": "the saddle", "is": "a saddle", "energy_eV": -0.28, "lengths_Å": {"H107–Cl111": 1.48, "W110–O106": 1.99, "O106–H107": 1.3, "W110–O108": 5.36, "W110–Cl111": 2.64}, "angles_deg": {"O106–H107–Cl111": 142, "W110–Cl111–H107": 62, "H107–O106–W110": 88, "Cl111–W110–O106": 68}, "imaginary_wavenumber_per_cm": 747, "bonded_neighbours_Å": {"O106": "Si71 1.65, W110 1.99", "H107": "Cl111 1.48", "O108": "H109 0.97, Si72 1.64", "W110": "O106 1.99, Cl114 2.23, Cl113 2.25, Cl112 2.31, Cl115 2.32, Cl111 2.64", "Cl111": "H107 1.48, W110 2.64"}, "bader_charges_e": {"O106": -1.4, "H107": 0.52, "O108": -1.46, "W110": 2.39, "Cl111": -0.49}, "moments_muB": {"cell": 1.0, "W110": 0.74}, "gap_eV": {"r²SCAN+rVV10": 0.68, "HSE06-D3(BJ)": 1.75}, "dipole_e_Å": -0.38}, {"state": "the path's end", "is": "a minimum", "energy_eV": -0.63, "lengths_Å": {"H107–Cl111": 1.29, "W110–O106": 1.84, "O106–H107": 2.64, "W110–O108": 5.29, "W110–Cl111": 2.89}, "bonded_neighbours_Å": {"O106": "Si71 1.64, W110 1.84", "H107": "Cl111 1.29", "O108": "H109 0.97, Si72 1.64", "W110": "O106 1.84, Cl113 2.24, Cl114 2.28, Cl112 2.32, Cl115 2.33, Cl111 2.89", "Cl111": "H107 1.29, W110 2.89"}, "bader_charges_e": {"O106": -1.35, "H107": 0.32, "O108": -1.46, "W110": 2.42, "Cl111": -0.26}, "moments_muB": {"cell": 1.0, "W110": 0.74}, "gap_eV": {"r²SCAN+rVV10": 1.05, "HSE06-D3(BJ)": 2.1}, "dipole_e_Å": -0.63}, {"state": "the surface after the step", "is": "a minimum", "lengths_Å": {"W110–O106": 1.81, "W110–O108": 5.2}, "bonded_neighbours_Å": {"O106": "Si71 1.66, W110 1.81", "O108": "H109 0.97, Si72 1.64", "W110": "O106 1.81, Cl114 2.25, Cl113 2.26, Cl112 2.31, Cl115 2.32"}, "bader_charges_e": {"O106": -1.3, "O108": -1.46, "W110": 2.4}, "moments_muB": {"cell": 1.0, "W110": 0.74}, "gap_eV": {"r²SCAN+rVV10": 1.05, "HSE06-D3(BJ)": 2.12}, "band_edges_from_the_vacuum_eV": {"r²SCAN+rVV10": {"highest_filled": -5.8, "lowest_empty": -4.75}, "HSE06-D3(BJ)": {"highest_filled": -6.55, "lowest_empty": -4.44}}, "dipole_e_Å": -0.56}, {"state": "the leaving gas", "is": "a molecule of HCl", "lengths_Å": {"H107–Cl111": 1.28}, "bonded_neighbours_Å": {"H107": "Cl111 1.28", "Cl111": "H107 1.28"}, "bader_charges_e": {"H107": 0.29, "Cl111": -0.29}, "homo_lumo_gap_eV": {"r²SCAN+rVV10": 7.77, "HSE06-D3(BJ)": 8.29}}], "vibrations_at_its_top": {"method": "r²SCAN+rVV10, harmonic, with imaginary wavenumbers written as negative", "moving_atoms": "HCl5OW", "zero_point_energy_less_the_reactants_eV": -0.11, "wavenumbers_per_cm": [1450, 841, 760, 570, 415, 395, 361, 340, 316, 253, 176, 172, 165, 156, 146, 109, 103, 79, 60, 59, 34, 19, 14, -728]}, "positions_Å": {"the saddle": "Si71 10.26 0.71 14.45; Si72 8.50 5.76 14.58; O106 11.17 0.94 15.81; H107 12.42 1.30 15.87; O108 9.14 4.25 14.62; H109 9.19 3.89 13.72; W110 11.28 0.46 17.73; Cl111 13.57 1.38 16.79; Cl112 11.89 -1.66 17.06; Cl113 9.17 -0.25 18.05; Cl114 12.34 0.24 19.69; Cl115 10.62 2.62 18.27", "the surface after the step": "Si71 10.25 0.70 14.43; Si72 8.50 5.76 14.59; O106 11.13 0.87 15.83; O108 9.14 4.25 14.62; H109 9.19 3.90 13.73; W110 11.09 0.46 17.59; Cl112 11.62 -1.76 17.21; Cl113 9.16 -0.26 18.51; Cl114 12.98 0.66 18.79; Cl115 10.50 2.60 18.27"}}], "rates": {"about": "Rates are by transition-state theory, from each named method's energies on r²SCAN+rVV10's structures, with a value for each temperature. The spread is the range of the methods' logarithms. rev-vdW-DF2 and optB88-vdW are close kin, so their agreement shows little. Gases are ideal, with their translation, rigid rotation, symmetry number and spin. Calculated vibrations are r²SCAN+rVV10's harmonic ones, of the whole molecule and of the surface's light atoms that it engages. A small imaginary one counts as real, and any under 50 cm⁻¹ is raised to that. Every site is taken to cover 0.2 nm², to match the calculated one, to ignore its neighbours and to trap each molecule that strikes it while it's empty. Desorption follows from that by detailed balance. “At once” marks a constant over kT/h, about 10¹³ s⁻¹, where this theory fails and no spread is given. A reaction's rate is how fast an unreacted site is converted for good, if that were its only reaction. A product can fall back until its by-product leaves, or until a further step uses it up, which is assumed to take a second. Only the time that a site spends unreacted is counted, so a rate can exceed that step's. The rate includes the wait for a molecule, so it can't exceed the collisions, and methods that all reach that limit may still differ on the barrier. Tunnelling, other conformers and a weakly bound molecule's free gliding are left out, so the spread isn't the whole error. These are single steps on an ideal face, and not rates of growth.", "celsius": [150, 250, 350, 450], "gas_pressure_Pa": 10, "log10_collisions_with_a_site_per_second": [4.1, 4.1, 4.0, 4.0], "the_whole_molecule": {"vibrations": "calculated", "entropy_of_adsorption_J_per_mol_K_at_250_C_and_1_bar": -187, "desorption": {"log10_prefactor_per_second_at_250_C": 17.6, "arrhenius_activation_energy_eV_at_250_C": {"r²SCAN+rVV10": 0.81, "rev-vdW-DF2": 0.64, "optB88-vdW": 0.85, "HSE06-D3(BJ)": 0.92}, "log10_rate_constant_per_second": {"r²SCAN+rVV10": [8.0, 9.8, 11.1, 11.9], "rev-vdW-DF2": [10.0, 11.4, 12.4, 13.1], "optB88-vdW": [7.5, 9.4, 10.7, 11.7], "HSE06-D3(BJ)": [6.7, 8.8, 10.2, 11.2], "spread": [3.3, 2.6, 2.2, 1.9]}}, "log10_share_of_sites_taken_if_it_did_not_react": {"r²SCAN+rVV10": [-3.8, -5.7, -7.0, -7.9], "rev-vdW-DF2": [-5.8, -7.4, -8.4, -9.1], "optB88-vdW": [-3.4, -5.4, -6.7, -7.6], "HSE06-D3(BJ)": [-2.5, -4.7, -6.1, -7.2], "spread": [3.3, 2.7, 2.3, 1.9]}}, "reactions": [{"equation": "O–H* + WCl₅ → O–WCl₄* + HCl", "vibrations": "calculated", "over_its_transition_state_from_the_bound_molecule": {"log10_prefactor_per_second_at_250_C": 12.4, "arrhenius_activation_energy_eV_at_250_C": {"r²SCAN+rVV10": 0.51, "rev-vdW-DF2": 0.45, "optB88-vdW": 0.46, "HSE06-D3(BJ)": 0.51}, "log10_rate_constant_per_second": {"r²SCAN+rVV10": [6.4, 7.6, 8.4, 8.9], "rev-vdW-DF2": [7.1, 8.1, 8.8, 9.3], "optB88-vdW": [6.9, 8.0, 8.7, 9.2], "HSE06-D3(BJ)": [6.3, 7.5, 8.3, 8.9], "spread": [0.8, 0.6, 0.5, 0.4]}}, "log10_reverse_rate_constant_per_second": {"r²SCAN+rVV10": [8.1, 8.8, 9.2, 9.5], "rev-vdW-DF2": [8.4, 9.0, 9.4, 9.7], "optB88-vdW": [7.9, 8.5, 9.0, 9.4], "HSE06-D3(BJ)": [7.5, 8.3, 8.8, 9.2], "spread": [0.9, 0.7, 0.6, 0.5]}, "desorption_of_its_by_product": "at once", "log10_chance_that_a_colliding_molecule_reacts_before_it_leaves": {"r²SCAN+rVV10": [-1.6, -2.3, -2.7, -3.0], "rev-vdW-DF2": [-2.8, -3.3, -3.6, -3.8], "optB88-vdW": [-0.7, -1.5, -2.1, -2.4], "HSE06-D3(BJ)": [-0.5, -1.3, -1.9, -2.3], "spread": [2.3, 2.0, 1.7, 1.5]}, "log10_rate_per_site_per_second": {"r²SCAN+rVV10": [2.6, 1.8, 1.3, 1.0], "rev-vdW-DF2": [1.3, 0.8, 0.5, 0.2], "optB88-vdW": [3.5, 2.6, 2.0, 1.6], "HSE06-D3(BJ)": [3.6, 2.8, 2.1, 1.7], "spread": [2.3, 2.0, 1.6, 1.5]}}]}, "run_times": ["placing of the adsorbate's starts, by geometry alone: 2 s on 4 vCPUs (Intel Xeon).", "relaxations with a learned potential, and not DFT, 2 runs (115 atoms): 2 to 32 s each on one shared H100.", "anneals by molecular dynamics, and relaxations with a learned potential, and not DFT, 2 runs (113 to 115 atoms): 32 to 65 s each on one shared H100.", "search for poses with the learned potential PET-MAD-S 1.6.0 and D3 (115 atoms): 1,034 s on 16 vCPUs (AMD EPYC).", "r²SCAN+rVV10 relaxation, with the learned potential PET-MAD choosing the steps, 11 runs (109 to 115 atoms): 37 to 583 s each on 16 vCPUs (AMD EPYC, Intel Xeon).", "r²SCAN+rVV10 single point, with a search for lower electronic states, 9 runs (109 to 115 atoms): 43 to 249 s each on 16 vCPUs (AMD EPYC, Intel Xeon).", "r²SCAN+rVV10 relaxation of a molecule in the DFT code, with the learned potential PET-MAD choosing the steps, 2 runs (2 to 6 atoms): 40 to 269 s each on 8 vCPUs (Intel Xeon).", "r²SCAN+rVV10 single point of a molecule in the DFT code, with a search for lower electronic states, 2 runs (2 to 6 atoms): 47 to 54 s each on 8 vCPUs (AMD EPYC, Intel Xeon).", "search for the step's paths with the learned potential PET-MAD and D3(BJ) (115 atoms): 2,585 s on 32 vCPUs (AMD EPYC).", "first guesses at the step's saddles with the learned potential PET-MAD and D3(BJ) (115 atoms): 252 s on 16 vCPUs (Intel Xeon).", "searches for saddles and their ends with a learned potential, and not DFT, 3 runs (115 atoms): 26 to 256 s each on one shared H100.", "turning groups about their bonds, with no energies: 2 s on 4 vCPUs (AMD EPYC).", "checks of the proposed structures with the learned potential PET-MAD and D3(BJ) (115 atoms): 363 s on 8 vCPUs (AMD EPYC).", "r²SCAN+rVV10 search for saddles and their ends in the DFT code, with the learned potential PET-MAD choosing the steps (115 atoms): 11,094 s on 32 vCPUs (Intel Xeon).", "rev-vdW-DF2 single point of a molecule in the DFT code, with a search for lower electronic states, 2 runs (2 to 6 atoms): 43 to 45 s each on 8 vCPUs (AMD EPYC, Intel Xeon).", "optB88-vdW single point of a molecule in the DFT code, with a search for lower electronic states, 2 runs (2 to 6 atoms): 35 to 40 s each on 8 vCPUs (AMD EPYC, Intel Xeon).", "HSE06-D3(BJ) single point of a molecule in the DFT code, with a search for lower electronic states (6 atoms): 82 s on 16 vCPUs (AMD EPYC).", "HSE06-D3(BJ) single point of a molecule in the DFT code, with a search for lower electronic states (2 atoms): 47 s on 8 vCPUs (Intel Xeon).", "rev-vdW-DF2 single point, with a search for lower electronic states, 2 runs (109 to 115 atoms): 36 to 149 s each on 16 vCPUs (AMD EPYC, Intel Xeon).", "optB88-vdW single point, with a search for lower electronic states, 2 runs (109 to 115 atoms): 33 to 234 s each on 16 vCPUs (AMD EPYC, Intel Xeon).", "HSE06-D3(BJ) single point, with a search for lower electronic states (109 atoms): 15 s on one H200.", "rev-vdW-DF2 single points on 4 structures in the DFT code, with a search for lower electronic states (115 atoms): 290 s on 16 vCPUs (AMD EPYC).", "optB88-vdW single points on 4 structures in the DFT code, with a search for lower electronic states (115 atoms): 498 s on 16 vCPUs (AMD EPYC).", "HSE06-D3(BJ) single points on 4 structures in the DFT code, with a search for lower electronic states (115 atoms): 2,516 s on 16 vCPUs (Intel Xeon).", "r²SCAN+rVV10 force constants by finite differences in the DFT code, 5 runs (109 to 115 atoms): 136 to 1,754 s each on 16 vCPUs (AMD EPYC, Intel Xeon).", "r²SCAN+rVV10 force constants by finite differences in the DFT code, 2 runs (2 to 6 atoms): 80 to 351 s each on 8 vCPUs (AMD EPYC, Intel Xeon).", "HSE06-D3(BJ) single point, with a search for lower electronic states (115 atoms): 696 s on 16 vCPUs (Intel Xeon).", "single points of a molecule or a capped cluster in HSE06-D3(BJ), ωB97M-V, r²SCAN+rVV10, in a triple-zeta basis, in the DFT code, 7 runs (2 to 18 atoms): 7 to 250 s each on 8 vCPUs (AMD EPYC, Intel Xeon)."]}